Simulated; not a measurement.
{"formula": "Sr2P7Cl", "space_group": "C2/c", "property": "refractive index and optical absorption", "method": {"name": "r²SCAN+rVV10 by independent particles, moved to HSE06's gap, without excitons, local fields, phonons or spin–orbit coupling", "program": "dft", "known_error": "In our tests on 54 crystals with direct gaps over 1.2 eV, it missed the refractive index measured below the gap by 3% on average, while Abbe numbers were about a quarter too high, and absorption near the edge was often only half the measured."}, "notes": ["Local fields, which are strong in a molecule or a molecular ion, would lower the index most along its bonds, and can halve the birefringence.", "The onsets share the error of HSE06's gap. In our tests on 150 semiconductors to which it gave 1 to 4 eV, HSE06 missed the measured gap by 0.3 eV on average, and was up to about 1 eV too narrow in ionic ones.", "Coordinates of k are in the reciprocal axes of the conventional cell.", "The remaining notes are on the crystal's structure and ground state.", "The gap in r²SCAN+rVV10 is typically 20 to 30% too narrow, by our tests."], "caution": "The crystal's structure or ground state is in some doubt; see the notes after the results.", "values": {"refractive_index_at_long_wavelengths": 2.62, "electronic_permittivity": 6.89, "refractive_index_at_589_nm": 2.87, "refractive_index_at_589_nm_by_polarisation": {"perpendicular to the bc plane": 2.83, "along b": 2.85, "along c": 2.94}, "birefringence_at_long_wavelengths": 0.064, "birefringence_at_589_nm": 0.105, "abbe_number": null, "onset_of_direct_absorption_at_1_per_μm_eV": 2.7, "onset_above_band_gap_eV": 0.05, "onset_of_direct_absorption_at_10_per_μm_eV": 2.93, "direct_absorption_at_589_nm_per_μm": 0, "efficiency_of_an_ideal_solar_cell_0.5_μm_thick_by_direct_absorption_percent": 8.8}, "structure": {"cell": {"a": 14.609, "b": 12.226, "c": 22.337, "beta": 103.86}, "sites": [["Sr", "4e", 0, 0.1399, 0.25], ["Sr", "4e", 0, 0.7152, 0.25], ["Sr", "8f", 0.0876, 0.201, 0.946], ["Sr", "8f", 0.1561, 0.4894, 0.6062], ["Sr", "8f", 0.2283, 0.4923, 0.3881], ["P", "8f", 0.0176, 0.3038, 0.0818], ["P", "8f", 0.0528, 0.0521, 0.4424], ["P", "8f", 0.0748, 0.3087, 0.5106], ["P", "8f", 0.0772, 0.1392, 0.0867], ["P", "8f", 0.0863, 0.2892, 0.3626], ["P", "8f", 0.1115, 0.1352, 0.668], ["P", "8f", 0.1537, 0.1622, 0.507], ["P", "8f", 0.1553, 0.1298, 0.8269], ["P", "8f", 0.1606, 0.1487, 0.4077], ["P", "8f", 0.167, 0.0294, 0.7478], ["P", "8f", 0.1692, 0.2853, 0.2414], ["P", "8f", 0.1804, 0.4604, 0.2447], ["P", "8f", 0.1962, 0.2762, 0.6989], ["P", "8f", 0.2251, 0.2745, 0.807], ["Cl", "8f", 0.0362, 0.4057, 0.866], ["Cl", "8f", 0.2151, 0.3891, 0.0032]], "relaxed_in": "r²SCAN+rVV10", "starting_structure": "a calculated one from the Materials Project"}, "ground_state": {"method": "r²SCAN+rVV10", "program": "dft", "energy_above_hull_meV_per_atom": 2, "magnetic_order": "none"}, "notes_on_the_results": {"notes": ["Every transition is moved up by 0.48 eV, which makes the least direct gap 2.66 eV, as in HSE06. That is also its band gap, to within 0.02 eV.", "The transition across r²SCAN+rVV10's least direct gap, at a point near k = (0.53, 0, 0.07), is forbidden or nearly so: its Kane energy 2|p|²/m is under 0.01 eV. The first transition at that point whose mean Kane energy is 1 eV or more lies 0.57 eV higher.", "The polarisations' onsets lie close together: their spread, from where one reaches 1 per μm to where all do, is 0.05 eV.", "Up to 10 eV, the mean ε₂, smoothed by 0.1 eV, has a peak of 10 at 6.0 eV.", "The mean index rises by 0.2830 from 656 to 486 nm, for an Abbe number of 6.6, which doesn't count, since the crystal absorbs at or near those wavelengths.", "Sunlight (AM1.5G) offers 4.5 mA/cm² above the band gap of 2.65 eV, of which a film 500 nm thick on a mirror, with no reflection at its front, absorbs 4.1. With only the radiative loss of a perfect absorber with that gap, a film's efficiency would be 8.8%.", "The remaining notes are on the crystal's structure and ground state.", "Learned potentials relaxed some other structures of this formula and put them higher, and DFT didn't calculate them, so one may still be lower."]}, "run_times": {"this_property": ["HSE06 single point with band energies (80 atoms, 4 k-points, bands at 3 k-points): 98 s on 32 vCPUs (Intel Xeon).", "r²SCAN+rVV10 single point with independent-particle optics (80 atoms, 9 k-points, 680 bands, k·p interpolation between the k-points): 3.6 min on 16 vCPUs (Intel Xeon).", "r²SCAN+rVV10 single point with independent-particle optics (80 atoms, 9 k-points, 1 k-point for the optics, 215 empty bands): 2.7 min on 16 vCPUs (Intel Xeon).", "Together these used 2.6 vCPU-hours."]}}